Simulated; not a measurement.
{"formula": "Sc2MgZr3", "space_group": "Cmcm", "property": "relaxed structure and formation energy", "method": {"name": "r²SCAN", "program": "dft", "known_error": "On alloys and other crystals with few anions or none in our tests, it missed measured formation enthalpies by 0.05 eV per atom and volumes by 1.5% on average. Its competing phases and elements may have used any of our builds. Put on one zero, their energies agreed within 0.13 meV per atom in nine of ten, but about one magnetic run in fifty ended in another state."}, "notes": ["A learned potential took the relaxation's first steps, and DFT finished it. No distortion of lower symmetry was looked for, except any that an order of spins or orbitals brings, so the crystal may be unstable against one.", "The hull is built from a list of measured and predicted phases of these elements, in the same method. Most of those were relaxed by a learned potential and then loosely by DFT, which in a few left the potential's cell as it was.", "In our tests the cohesive energies of 22 transition metals missed by 0.4 eV per atom on average, and a compound carries its elements' errors in proportion.", "The states at the Fermi level are averaged over about 0.1 eV.", "A label such as Sc1 counts that element's sites, in the structure's order.", "The formation energy is relative to hcp Sc (ferromagnetic in r²SCAN, unlike the real metal; the moments lower that metal by about 40 meV per Sc atom), hcp Mg and ω-Zr (lower in r²SCAN than its usual form).", "Our list of phases has no other structure of this formula, so none was compared.", "r²SCAN can give a metal moments that are too large, or that the real one lacks, and can choose the wrong order."], "structure": {"cell": {"a": 4.582, "b": 13.498, "c": 9.171}, "sites": [["Sc", "4a", 0, 0, 0], ["Sc", "4c", 0, 0.1673, 0.25], ["Mg", "4c", 0, 0.5004, 0.25], ["Zr", "4c", 0, 0.8295, 0.25], ["Zr", "8f", 0, 0.3274, 0.0053]], "relaxed_in": "r²SCAN", "before_relaxation": {"source": "a calculated one from the Alexandria database", "space_group": "Cmcm", "cell": {"a": 4.527, "b": 13.543, "c": 9.173}, "sites": [["Sc", "4a", 0, 0, 0], ["Sc", "4c", 0, 0.1689, 0.25], ["Mg", "4c", 0, 0.5003, 0.25], ["Zr", "4c", 0, 0.8302, 0.25], ["Zr", "8f", 0, 0.3276, 0.0065]]}}, "values": {"formation_energy_eV_per_atom": 0.039, "energy_above_hull_meV_per_atom": 68, "cohesive_energy_eV_per_atom": 4.43, "band_gap_eV": 0.0, "states_at_fermi_level_per_eV_per_atom": 0.95, "unenhanced_sommerfeld_coefficient_mJ_per_K2_per_mol_of_atoms": 2.24, "density_g_per_cm3": 4.54, "volume_Å3_per_atom": 23.63, "magnetic_order": "ferromagnetic", "kind_of_order_is_decided_in_this_method": true, "net_moment_μB_per_formula_unit": 1.5, "dimensions_of_bonding": 3, "is_polar": false, "nearest_neighbours_Å": {"Zr–Zr": 3.1, "Sc–Zr": 3.12, "Sc–Mg": 3.21, "Sc–Sc": 3.22}, "neighbours": {"Sc1": "2 Sc at 3.22 Å, 4 Mg at 3.24 Å and 6 Zr (2 at 3.25 and 4 at 3.27 Å) [cuboctahedron]", "Sc2": "8 Zr (2 at 3.12, 2 at 3.17 and 4 at 3.28 Å), 2 Mg at 3.21 Å and 2 Sc at 3.22 Å [cuboctahedron]", "Mg": "6 Sc (2 at 3.21 and 4 at 3.24 Å) and 6 Zr (2 at 3.24, 2 at 3.25 and 2 at 3.30 Å) [cuboctahedron]", "Zr1": "6 Zr (2 at 3.16 and 4 at 3.21 Å), 4 Sc (2 at 3.17 and 2 at 3.25 Å) and 2 Mg at 3.25 Å [cuboctahedron]", "Zr2": "5 Zr (2 at 3.10, 1 at 3.16 and 2 at 3.21 Å), 5 Sc (1 at 3.12, 2 at 3.27 and 2 at 3.28 Å) and 2 Mg at 3.24 and 3.30 Å [cuboctahedron]"}, "lowest_mixture_of_other_formulas": [{"formula": "Sc2MgZr", "space_group": "P4/mmm", "share_of_atoms": 0.551, "formation_energy_eV_per_atom": -0.032, "structure_is_from": "OQMD"}, {"formula": "ScZr8", "space_group": "P6/mmm", "share_of_atoms": 0.391, "formation_energy_eV_per_atom": -0.02, "structure_is_by_analogy": true}, {"formula": "ScMg2Zr", "space_group": "P4mm", "share_of_atoms": 0.058, "formation_energy_eV_per_atom": -0.057, "structure_is_from": "Alexandria"}], "energy_above_that_mixture_meV_per_atom": 68}, "run_times": {"relaxation_and_ground_state": ["The learned potential PET-MAD, first guess at the structure, which DFT may not use (12 atoms): 12 s on 4 vCPUs (AMD EPYC).", "r²SCAN single point, 5 runs (12 atoms): from 15 s (120 k-points, light settings) to 31 s (120 k-points, spin-polarised, light settings) on 4 vCPUs (AMD EPYC), summing to 2.0 min.", "r²SCAN single point, 14 runs (spin-polarised): from 12 s (12 atoms, 144 k-points, light settings) to 91 s (48 atoms, 100 k-points) on 16 vCPUs (AMD EPYC), summing to 9.2 min.", "r²SCAN relaxation, 3 runs (spin-polarised): from 33 s (12 atoms, 144 k-points, 5 steps) to 70 s (48 atoms, 36 k-points, 4 steps) on 16 vCPUs (AMD EPYC), summing to 2.6 min.", "r²SCAN single point (24 atoms, 64 k-points, spin-polarised, light settings): 2.3 min on 16 vCPUs (AMD EPYC).", "r²SCAN single point with band energies (12 atoms, 400 k-points, bands at 166 k-points, spin-polarised): 43 s on 16 vCPUs (AMD EPYC).", "Together these used 4.1 vCPU-hours."]}}